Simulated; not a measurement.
{"property": "binding of a point defect to a dislocation", "host": "AlAs", "host_structure": "zinc-blende", "dislocation": "30° Shockley partial", "burgers_vector": "1/6⟨112⟩, 2.32 Å long", "line": "⟨110⟩", "glide_plane": "{111}", "core": "Al core", "form": "glide set, with its core atoms paired along the line", "defect": "Cr in place of Al", "series": ["Substitutes for Al, and its vacancy, at the 30° Shockley partial (Al core) in AlAs, by defect", "Cr in place of Al at the dislocations of AlAs, by dislocation"], "definition": "The defect's energy in the perfect crystal less that at its best place found at the core, each over the same cell without it, so that a positive value means attraction. The defect is defined by the atoms added and removed, and may take any shape. The main value has the Fermi level at the middle of each method's own gap, and on each side the charge that HSE06 makes stable there, among those found. The cores' own bands keep their filling.", "cell": "A periodic cell of 576 atoms, 16.1 Å long along the line, has two straight dislocations of opposite sign, joined by a ribbon of intrinsic stacking fault. Each lies 19 Å from the nearest other, and the cell was strained to cancel its mean stress, except along the line. The two cores are chemically unlike, and can carry opposite charges, which shifts each one's electrostatic potential. One dislocation takes the defect.", "method": "Plane-wave PAW DFT in our DFT code, at 0 K, with no vibrations or spin–orbit coupling. Every run has a cutoff of 330 eV (the middle of its fade, and below the program's default for many elements), with our DFT code's larger frozen core for As, and Gaussian smearing of 0.01 eV. r²SCAN relaxed the structures, at its own lattice. The values in HSE06 and a dielectric-dependent r²SCAN hybrid (12.1% exact exchange, which is 1/ε∞ in r²SCAN) are single points on those. Each supercell's energy follows our DFT code's search for lower electronic states, magnetic ones included. The reference is a perfect supercell of 576 atoms with the same length along the line. Forces are under 0.02 eV/Å, at the k-point (¼, ¼, ¼). Charged cells have Kumagai and Oba's correction, with r²SCAN's static permittivity (a mean of 10.3), and the two cells are aligned by the potential at the atoms farthest from the cores. A charge counts only where our own test finds its carriers bound to the defect, and not spread through the cell or along a core. A carrier that only a hybrid's own relaxation would trap is missed.", "search": "At the core the learned potential PET-OMat made 62 relaxations, from unlike sites and from random leaps. At each charge of the main search another learned potential relaxed 42 starts. DFT relaxed 26 structures: the lowest of those and some sites picked for their strain or bonding, and at other charges its own lowest. The perfect crystal was searched likewise, with 4 in DFT.", "known_errors": "This kind of calculation missed its small check against measurements. In Si, r²SCAN binds neutral O 44% and neutral B 90% more strongly than measured, and neutral Au 53% more weakly, though measurements average over sites. A weaker check of sites, mostly against images of nitride alloys, passed with 9 of 10: in eight cases in GaN, AlN and diamond (four from one experiment) r²SCAN puts the solute on the observed side of the core, as its size alone would, and in GaN it picks the dislocation that gathers more Al, but not the one that gathers more Mg. Binding energies in other hosts, and the charge levels, are unchecked. In 15 repeats, a cell with 1.8 times the atoms changed r²SCAN's binding by 0.025 eV (3%) on average, and by up to 0.08 eV (20%) for a charged dopant in GaAs. In 5, a longer line changed it by 0.016 eV (1%) on average. In 29 random cases, two searches from different seeds, one twice as wide and neither with exchanges of atoms, gave main values within 0.05 eV in 25. For a vacancy and an interstitial in SiC they differed by 0.6 and 0.7 eV (19 and 66%). In 6 cases the energy at some charge differed by over 0.1 eV, so the other charges and the levels are less sure. On 67 bindings in 14 semiconductors, r²SCAN in VASP differed by 0.024 eV (2%) on average, and at most by 0.18 eV (43%), for Cu in InP. That leaves out five in which VASP ended in another spin state, and those in which it gave no value. In 58 tests of r²SCAN, PBEsol and RPBE on small cells, these settings gave forces within 0.5% of those at 600 eV with the default cores.", "doubts": ["A charged defect's binding here includes the electrostatic potential of a charged line, which depends on the distance to the other core, and in a real crystal on its screening."], "charge": {"at_the_core": 1, "in_the_perfect_crystal": -1}, "binding_energy_eV": {"r²SCAN": 0.82, "HSE06": 0.83, "dielectric-dependent r²SCAN hybrid": 0.84}, "agreement": "All find attraction. They span 0.02 eV, or 2% of their mean size.", "by_charge": {"+3": {"r²SCAN at the core": "3 As + 2 Al at 2.46–3.07 Å, 4.0 μB, but not stable while the clean core is neutral, so the core itself may hold these carriers", "r²SCAN in the perfect crystal": "not calculated"}, "+2": {"r²SCAN at the core": "4 As + 2 Al at 2.56–2.83 Å, 5.0 μB, but not stable while the clean core is neutral, so the core itself may hold these carriers", "r²SCAN in the perfect crystal": "not calculated"}, "+1": {"r²SCAN at the core": "3 As + 1 Al at 2.46–2.97 Å, 4.0 μB", "r²SCAN in the perfect crystal": "4 As at 2.43 Å, 2.0 μB", "binding_eV": {"r²SCAN": 1.17, "HSE06": 1.59}}, "0": {"r²SCAN at the core": "3 As + 2 Al at 2.50–2.99 Å, 5.0 μB", "r²SCAN in the perfect crystal": "4 As at 2.46–2.47 Å, 3.0 μB", "binding_eV": {"r²SCAN": 0.58, "HSE06": 0.79}}, "−1": {"r²SCAN at the core": "4 As at 2.51–2.57 Å, 4.0 μB", "r²SCAN in the perfect crystal": "4 As at 2.50 Å, 4.0 μB", "binding_eV": {"r²SCAN": 0.41, "HSE06": 0.43}}, "−2": {"r²SCAN at the core": "not calculated", "r²SCAN in the perfect crystal": "4 As at 2.51 Å, 5.0 μB"}}, "charge_levels": {"about": "Transitions between the charges that count, in eV above the perfect crystal's valence edge, so with no shallow, hydrogen-like ones. HSE06 has only the charges that r²SCAN makes stable, or nearly so, in or near its gap, at the core or in the crystal. The core's are given only within the window in which the clean core stays neutral, as judged by the clean array's bands and by opening a bond to trap two carriers.", "r²SCAN": {"crystal's_gap": 1.81, "in_the_perfect_crystal": {"+1/0": 0.41, "0/−1": 1.05}, "window": [0.69, 1.4], "at_the_core": {"+1/0": 1.0, "0/−1": 1.22}, "binding_eV_with_the_Fermi_level_at_the_window's_ends": [0.89, 0.41]}, "HSE06": {"crystal's_gap": 2.09, "in_the_perfect_crystal": {"+1/0": 0.33, "0/−1": 0.99}, "window": [0.86, 1.83], "at_the_core": {"+1/0": 1.14, "0/−1": 1.35}, "binding_eV_with_the_Fermi_level_at_the_window's_ends": [1.07, 0.43]}}, "by_place": {"about": "r²SCAN's binding at each unlike place that it relaxed, with the charge 0 there and in the perfect crystal.", "columns": ["x from the core's middle (Å)", "y", "the clean site's volume (% over the crystal's)", "nearest atoms", "binding (eV)"], "rows": [[0.4, 0.5, 1.9, "3 As + 2 Al at 2.50–2.99 Å, with 5 μB, for 3 in the crystal", 0.58], [0.1, 0.4, 0.9, "3 As + 1 Al at 2.42–2.70 Å", 0.5], [0.1, 0.4, 1.9, "3 As + 1 Al at 2.42–2.70 Å", 0.49], [1.8, -2.9, 4.5, "4 As at 2.48–2.53 Å", 0.46], [-0.8, 3.4, -4.9, "4 As at 2.43–2.53 Å", 0.4], [-9.8, -9.5, 0.1, "4 As at 2.46–2.47 Å", 0.02, "between the dislocations"]]}, "structures_in_r²SCAN": {"about": "Of the main states. Atoms are given in Å from the guest, with z along the line, and at the core y normal to {111}. The crystal's nearest neighbours are 2.46 Å apart. A Löwdin charge depends on its basis, and suits only a comparison of the two places.", "clean_core": {"period_ang": 8.03, "in_8.03_ang_of_line": {"rings_of_3_4_5_or_7_atoms": {"5": 3}, "atoms_without_their_four_usual_neighbours": {"Al bonded to 1 Al and 3 As": 2}}, "shortest_and_longest_bonds_ang": {"Al–As": [2.41, 2.56], "Al–Al": [2.59, 2.59]}, "least_and_greatest_bond_angle_deg": [87, 128]}, "at_the_core": {"ang_from_the_core's_middle": 0.6, "side": "level with its middle", "clean_site's_Voronoi_volume_percent_over_the_crystal's": 1.9, "clean_site's_neighbours": {"Al": 1, "As": 3}, "electron's_potential_energy_at_the_clean_site_over_the_far_atoms'_eV": 0.93, "nearest_atoms": "3 As + 1 Al at 2.46–2.97 Å", "ang_off_its_site": 0.32, "host_atoms_that_moved_over_0.3_bonds": 0, "Lowdin_charge_e": 0.86, "moment_added_to_the_cell_muB": 4.0, "guest's_Hirshfeld_moment_muB": 3.65, "charge_correction_eV": 0.08, "atoms": ["Cr 0.00 0.00 0.00", "As 1.86 -0.88 -1.34", "As -2.29 -0.86 -0.25", "As -0.20 2.37 -0.70", "Al -0.35 0.17 2.94", "Al 3.07 -0.09 0.68", "As 1.79 -0.92 2.66", "Al -1.37 3.26 1.27", "Al -2.04 -3.32 -0.03", "Al -3.57 -0.11 1.67", "Al 2.08 3.22 -0.93", "Al 1.58 -3.34 -1.61", "Al -3.36 -0.07 -2.38", "As 3.22 2.36 1.04", "As -0.22 2.53 3.29", "Al -1.33 3.19 -2.70"]}, "in_the_perfect_crystal": {"nearest_atoms": "4 As at 2.50 Å", "ang_off_its_site": 0.0, "host_atoms_that_moved_over_0.3_bonds": 0, "Lowdin_charge_e": 0.88, "moment_added_to_the_cell_muB": 4.0, "guest's_Hirshfeld_moment_muB": 3.62, "charge_correction_eV": 0.07, "atoms": ["Cr 0.00 0.00 0.00", "As 1.24 -0.79 -2.02", "As -0.03 2.50 -0.07", "As 1.17 -0.90 2.01", "As -2.37 -0.80 0.06", "Al -1.16 3.26 1.95", "Al 0.01 -0.04 3.98", "Al 1.18 -3.23 -1.99", "Al -2.32 -3.23 0.03", "Al 0.04 0.00 -3.98", "Al -3.47 0.00 -1.96", "Al 2.28 3.27 -0.03", "Al 3.45 -0.04 2.00", "Al -3.52 -0.01 2.02", "Al 1.18 -3.31 2.04", "Al -1.17 3.32 -2.03", "Al 3.52 -0.01 -2.04"]}}, "run_times": ["r²SCAN relaxation of the host alone in the dipole's cell, with a search for lower electronic states, in our DFT code (576 atoms): 28 s on one H100.", "a search of a defect's sites and shapes, with the learned potential PET-OMat, 2 runs (576 atoms): 132 to 205 s each on 16 vCPUs (AMD EPYC 9755).", "r²SCAN relaxation of the defect in the dipole's cell, with a search for lower electronic states, in our DFT code, 26 runs (576 atoms): 52 to 171 s each on one H100.", "relaxations with a learned potential, and not DFT, 9 runs (576 atoms): 2 to 13 s each on one shared H100.", "r²SCAN relaxation of the host after the guest has left, in the dipole's cell, with a search for lower electronic states, in our DFT code, 4 runs (576 atoms): 29 to 50 s each on one H100.", "HSE06 single point of the defect in the dipole's cell, with a search for lower electronic states, in our DFT code, 5 runs (576 atoms): 154 to 515 s each on one H100.", "HSE06 single point of the host alone in the dipole's cell, with a search for lower electronic states, in our DFT code (576 atoms): 48 s on one H100.", "r²SCAN relaxation of carriers that the clean core traps, in the dipole's cell, with a search for lower electronic states, in our DFT code, 2 runs (576 atoms): 27 to 141 s each on one H100.", "HSE06 single point of carriers that the clean core traps, in the dipole's cell, with a search for lower electronic states, in our DFT code (576 atoms): 49 s on one H100.", "dielectric-dependent r²SCAN hybrid single point of the defect in the dipole's cell, with a search for lower electronic states, in our DFT code (576 atoms): 184 s on one H100.", "dielectric-dependent r²SCAN hybrid single point of the host alone in the dipole's cell, with a search for lower electronic states, in our DFT code (576 atoms): 67 s on one H100.", "r²SCAN relaxation of the host alone in the perfect supercell, with a search for lower electronic states, in our DFT code (576 atoms): 24 s on one H100.", "r²SCAN relaxation of the defect in the perfect supercell, with a search for lower electronic states, in our DFT code, 4 runs (576 atoms): 58 to 96 s each on one H100.", "HSE06 single point of the defect in the perfect supercell, with a search for lower electronic states, in our DFT code, 4 runs (576 atoms): 64 to 224 s each on one H100.", "HSE06 single point of the host alone in the perfect supercell, with a search for lower electronic states, in our DFT code (576 atoms): 50 s on one H100.", "dielectric-dependent r²SCAN hybrid single point of the defect in the perfect supercell, with a search for lower electronic states, in our DFT code (576 atoms): 251 s on one H100.", "dielectric-dependent r²SCAN hybrid single point of the host alone in the perfect supercell, with a search for lower electronic states, in our DFT code (576 atoms): 72 s on one H100."]}